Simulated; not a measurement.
{"formula": "Bi3SbO7", "space_group": "P-1", "property": "point defect", "of": {"defect": "Cl on O's site", "site": ["O", "2i", 0.4703, 0.3775, 0.1839]}, "method": {"name": "HSE06 supercell at one k-point, with the atoms held where r²SCAN left them after a search in PBEsol, and corrected for its size", "program": "VASP 6.6.1, with our DFT code for the band gap and the permittivities, and pydefect 0.10.1 for the correction"}, "notes": ["Only the nearest neighbours are listed, so longer bonds may be left out.", "In such a compound of Bi, HSE06's gap may be too wide as well as too narrow, and the levels' depths err with it.", "The remaining notes are on the crystal's structure and ground state.", "With spin–orbit coupling a gap in r²SCAN is usually too narrow, so it needn't be nearer the real one than the gap without."], "structure": {"cell": {"a": 6.643, "b": 7.032, "c": 7.62, "alpha": 73.5, "beta": 89.24, "gamma": 75.84}, "sites": [["Bi", "2i", 0.2611, 0.543, 0.3678], ["Bi", "2i", 0.2647, 0.4962, 0.8777], ["Bi", "2i", 0.4883, 0.009, 0.2557], ["Sb", "1a", 0, 0, 0], ["Sb", "1b", 0, 0, 0.5], ["O", "2i", 0.0942, 0.9279, 0.2687], ["O", "2i", 0.1118, 0.7026, 0.6189], ["O", "2i", 0.1141, 0.7017, 0.0355], ["O", "2i", 0.2738, 0.0576, 0.524], ["O", "2i", 0.2741, 0.0499, 0.9424], ["O", "2i", 0.4703, 0.3775, 0.1839], ["O", "2i", 0.4722, 0.3381, 0.6371]], "relaxed_in": "r²SCAN", "starting_structure": "a measured one from the Crystallography Open Database"}, "values": {"host_band_gap_eV": 3.53, "stable_charges": [1, -1], "transition_levels": [{"charges": "+1/-1", "above_valence_band_eV": 2.63, "below_conduction_band_eV": 0.9}]}, "ground_state": {"method": "r²SCAN", "program": "our DFT code", "energy_above_hull_meV_per_atom": 0, "magnetic_order": "none"}, "notes_on_the_results": {"notes": ["Charges from +1 to −1 were calculated, in a supercell of 66 atoms whose images lie 10.0 Å apart. There, at one mean-value k-point, away from Γ, VASP relaxed 13 defect structures with PBEsol, and then, with r²SCAN, the best at each charge that the defect held. A relaxation stops, often at its first step in the second functional, once it is predicted to gain under 4 meV more in the first or 8 meV in the second, and that gain is counted. One that runs out of steps may have up to 50 meV left. The size correction (after Kumagai and Oba) uses a static permittivity of 18 to 54 by axis. Of three sites it is on the one that is lowest at a charge of +1, by 0.03 and 1.41 eV in PBEsol. Its other charges were started only there, and on another site its levels may differ. Of the seven sites that O has, only three were calculated.", "VASP then ran HSE06 on four of the defect's structures and on the perfect cell, with the atoms held. Those are the states that were stable in r²SCAN or might become so, and the hybrid hasn't tested any other charge. The valence-band top is the perfect cell's highest level, moved by r²SCAN's step from its k-point to the true top, and the gap of 3.5 eV is HSE06's by our DFT code. These values leave out spin–orbit coupling, which narrows the ground state's gap by 0.25 eV.", "As the Fermi level rises through the gap, the defect's charge goes from +1 to −1. (+1/−1) lies 2.63 eV above the valence-band top and 0.90 eV below the conduction-band bottom. It takes more than one electron at once (negative U), and there the charge 0 lies 0.70 eV higher.", "Counting from the valence-band top, the study from r²SCAN's energies, in the same gap, has (+1/−1) at 2.57 eV.", "At a charge of +1, it has 4 Bi at 2.64 to 2.80 Å and 5 O at 2.98 to 3.10 Å, where O had 4 Bi at 2.15 to 2.53 Å and 4 O at 2.82 to 3.02 Å. At a charge of −1, it has 4 Bi at 2.70 to 2.97 Å and 7 O at 2.94 to 3.29 Å, where O had 4 Bi at 2.15 to 2.53 Å and 7 O at 2.82 to 3.46 Å, and lies 0.4 Å off the site, and one O atom has moved 1.1 Å off its site.", "At a charge of −1 the extra electrons spread widely from each of the search's usual starting structures that settled in PBEsol, whose conduction band lies too low. So four distorted starting structures were relaxed again at a k-point where that band lies 0.48 eV higher. The lowest structure that kept those electrons localised was relaxed in r²SCAN at the usual k-point, and kept them there too.", "The remaining notes are on the crystal's structure and ground state.", "Without spin–orbit coupling, a wide gap in r²SCAN of an oxide of Bi is typically within about 10% of the measured edge of absorption."], "on_the_method": {"known_error": "Twenty donors' levels were 0.13 eV from measured ones on average, but the eight deeper than 0.1 eV were 0.3 off and the worst 1.2."}}, "run_times": {"this_property": ["Our DFT code, r²SCAN single point (22 atoms, 36 k-points): 13 s on 4 vCPUs (Intel Xeon 6975P-C).", "Our DFT code, HSE06 single point with band energies (22 atoms, 36 k-points, bands at 3 k-points): 4.4 min on 16 vCPUs (AMD EPYC).", "Our DFT code, r²SCAN single point with band energies (22 atoms, 60 k-points, bands at 4 k-points): 10 s on 16 vCPUs (AMD EPYC).", "Our DFT code, r²SCAN DFPT Γ-point phonons, permittivity and Born charges with their ground state (22 atoms, 48 k-points, further k-points of its own for the field's response): 2.1 min on 16 vCPUs (AMD EPYC).", "pydefect, finite-size charge corrections, 18 runs: 2 to 3 s each on 4 vCPUs (AMD EPYC), summing to 45 s.", "Its runs, timed or not, include those on the perfect crystal, and the semilocal search for the defect's structures."]}}